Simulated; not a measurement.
{"formula": "Ti3AlC2", "space_group": "P6_3/mmc", "property": "pair of antisites", "of": {"defect": "Al and Ti on each other's sites", "charge": 0}, "method": {"name": "r²SCAN supercell, relaxed in a fixed cell", "program": "dft", "known_error": "It wasn't checked against measurement; in seven tests a larger cell changed it by up to 0.34 eV, and may change it by more where the two atoms aren't neighbours or leave their sites."}, "notes": ["Two nearby atoms of unlike elements, from among Al and Ti, were exchanged in a supercell of 108 atoms that repeats every 9.2 Å, and all atoms were relaxed in the fixed cell.", "An element's sites are numbered in the order in which the structure lists them."], "structure": {"cell": {"a": 3.069, "c": 18.631}, "sites": [["Ti", "2a", 0, 0, 0], ["Ti", "4f", "1/3", "2/3", 0.1271], ["Al", "2b", 0, 0, 0.25], ["C", "4f", "1/3", "2/3", 0.5694]], "relaxed_in": "r²SCAN", "starting_structure": "a calculated one from the Materials Project"}, "values": {"energy_to_exchange_two_nearby_atoms_eV": 3.16}, "ground_state": {"method": "r²SCAN", "program": "dft", "energy_above_hull_meV_per_atom": 0, "magnetic_order": "none"}, "notes_on_the_results": {"notes": ["The cheapest pair is Al–Ti2 (2.90 Å), whose exchange takes 3.16 eV.", "The mean distance to the atoms that were nearest to each site goes from 2.98 to 2.99 Å with Ti on Al's site and from 2.07 to 2.07 Å with Al on Ti2's site.", "The exchanged atoms' moments: Ti +1.2 μB, against +0.0 on its own site. Each is counted in a sphere whose size follows the atom's shortest bond, so part of a change can come from that. It has a moment of 2.84 μB.", "A learned potential (PET-OMat) gave DFT its first guess, and found no other low minimum by pushing the atoms around this pair, leaving aside any in which it goes back. A further pair was relaxed only with that potential, which puts Al–Ti1 (4.66 Å) higher, though it can misrank them."]}, "run_times": {"this_property": ["The learned potential PET-OMat, relaxations of a supercell with an antisite pair (108 atoms, 2 defect positions): 45 s on 16 vCPUs (AMD EPYC).", "r²SCAN relaxation in a fixed cell, 3 runs (108 atoms, 18 k-points): from 8.3 min (4 steps) to 16 min (spin-polarised, 4 steps) on 16 vCPUs, summing to 36 min.", "r²SCAN single point, 2 runs: 5 s (12 atoms, 1,764 k-points) and 8.0 min (108 atoms, 18 k-points, spin-polarised) on 16 vCPUs.", "r²SCAN single point (12 atoms, 162 k-points): 7 s on 4 vCPUs (Intel Xeon).", "r²SCAN single point (108 atoms, 196 k-points, spin-polarised): 29 min on 32 vCPUs (AMD EPYC).", "Together these used 27 vCPU-hours.", "Its runs, timed or not, include those on the perfect crystal."]}}